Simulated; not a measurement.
{"formula": "CeGd2TaO7", "space_group": "Cmcm", "property": "orbital make-up of the electronic states", "method": {"name": "r²SCAN+U (U = 1 eV on Ce), with Löwdin's projections of the states", "program": "dft", "known_error": "We haven't tested it with a U on an f shell, and without a U another choice of orbitals often changes a share by 10 to 60% of itself, and typically moves a centre by 0.1 eV, or by 0.3 for an early metal's d and 0.7 for a metal's p."}, "notes": ["The DFT code projects the states on free atoms' orbitals, made orthogonal by Löwdin's method, and our own script averages over energy, so counts and shares are approximate.", "A shell's centre is the mean energy of the middle 80% of its filled states, over all its element's atoms, and its marks are the means around their 10% and 90% points. Its count includes its share of the bonds, so a formally empty shell has one too.", "What a shell has below the lowest energy that is counted, as in the 2s bands of N, O and F, is left out, so its count can be short.", "r²SCAN puts Gd's filled 4f states about 3 eV too high, and its empty ones too low.", "Energies are from the valence-band top, and states are counted down to −12 eV. A shell may have gaps between its marks, so its centre is a mean and needn't be a level. Weight in a distant band can pull a mark far out, and the centre too.", "The U lowers the filled states of the shell that it acts on and raises the empty ones, so these figures depend on its size.", "The shares of the highest filled and the lowest empty state are means over any states that are degenerate with them. Those within 0.3 eV can differ, since a flatter band nearby can outweigh that state.", "The rest of the states lies in shells that aren't named, such as most elements' outer s, or in no orbital, as between the atoms. Most metals' empty p shells aren't projected on, so their neighbours' counts and shares take in part of that weight.", "The d shells of Ce and Gd are wide enough to take in part of the neighbours' states, so their weight in the filled states can be too high.", "These states are calculated without spin–orbit coupling, which would split Ce 4f, Gd 4f and Ta 5d.", "The remaining notes are on the crystal's structure and ground state.", "In our tests on UO₂, CeO₂ and CeF₃, the gap in r²SCAN+U was about 1 to 3 eV too narrow (against the measured gaps in Chen and Kaltsoyannis, J. Phys. Chem. C 126, 11426, 2022; Lukens et al., Chemical Science, 2023; and Itoh et al., Journal of Luminescence, 2009).", "With spin–orbit coupling a gap in r²SCAN+U is usually too narrow, so it needn't be nearer the real one than the gap without.", "r²SCAN+U can choose the wrong magnetic order, or give one to a crystal that really has none."], "caution": "The crystal's structure or ground state is in some doubt; see the notes after the results.", "values": {"filled_shells": {"Ce 5d": {"electrons_per_atom": 1.1, "centre_eV": -4.84, "lower_mark_eV": -6.0, "upper_mark_eV": -3.5}, "Ce 4f": {"electrons_per_atom": 1.2, "centre_eV": -0.38, "lower_mark_eV": -3.6, "upper_mark_eV": 0.0}, "Gd 5d": {"electrons_per_atom": 1.1, "centre_eV": -5.03, "lower_mark_eV": -6.5, "upper_mark_eV": -3.6}, "Gd 4f": {"electrons_per_atom": 7.1, "centre_eV": -4.65, "lower_mark_eV": -5.0, "upper_mark_eV": -3.8}, "Ta 5d": {"electrons_per_atom": 2.3, "centre_eV": -6.31, "lower_mark_eV": -7.4, "upper_mark_eV": -4.6}, "O 2p": {"electrons_per_atom": 4.9, "centre_eV": -4.56, "lower_mark_eV": -6.5, "upper_mark_eV": -3.1}}, "shares_within_0.3_eV_of_the_valence_band_top_percent": {"Ce 4f": 98, "O 2p": 1}, "shares_within_0.3_eV_of_the_conduction_band_bottom_percent": {"Ta 5d": 62, "O 2p": 12, "Gd 4f": 9, "Gd 5d": 7, "Ce 4f": 5, "Ce 5d": 1, "the rest": 3}, "shares_of_the_highest_filled_state_percent": {"Ce 4f": 98, "O 2p": 2}, "shares_of_the_lowest_empty_state_percent": {"Ta 5d": 77, "O 2p": 10, "Gd 4f": 6, "Gd 5d": 5, "Ce 5d": 1, "the rest": 1}}, "structure": {"cell": {"a": 7.586, "b": 10.665, "c": 7.619}, "sites": [["Ce", "4a", 0, 0, 0], ["Gd", "8g", 0.233, 0.2669, 0.25], ["Ta", "4b", 0, 0.5, 0], ["O", "4c", 0, 0.1407, 0.25], ["O", "4c", 0, 0.4397, 0.25], ["O", "4c", 0, 0.8662, 0.25], ["O", "16h", 0.1912, 0.3754, 0.5315]], "relaxed_in": "r²SCAN+U (U = 1 eV on Ce)", "starting_structure": "a guess, made by putting other elements into another crystal's structure, and relaxing or resizing it with learned potentials"}, "ground_state": {"method": "r²SCAN+U", "program": "dft", "energy_above_hull_meV_per_atom": 0, "magnetic_order": "antiferromagnetic", "kind_of_order_is_decided_in_this_method": false}, "notes_on_the_results": {"notes": ["The remaining notes are on the crystal's structure and ground state.", "The magnetic order is undecided, since the lowest states are too close to rank with confidence.", "The electrons with a U may settle in several states, and this is the lowest that a search found in this cell."]}, "run_times": {"this_property": ["r²SCAN+U single point with density of states (22 atoms, 4×4×4 k-mesh, 648-point k-mesh for the density of states, spin-polarised): 7.0 min on 16 vCPUs (Intel Xeon)."]}}